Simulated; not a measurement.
{"subject": "A step of wet etching: the Si–O bond of Si(OH)₂F–OSiH₃, attacked in water by H₃PO₄, with 2 further water molecules", "context": "The cluster is a free molecule that stands for one site of SiO₂, with no lattice to hold it. The etchant is met in hot phosphoric acid. Clusters and etchants are crossed systematically, so this needn't be a workable etch, and one step's rate isn't a film's etch rate.", "cluster_smiles": "O[Si:1](O)(F)[O:2][SiH3]", "etchant_smiles": "[OH:3]P(O)(O)=O", "numbered_atoms": "1 is the centre, 2 leaves it, and 3 or an atom like it attacks. Protons on N, O, S and halogens are free to move, so the names are of the starting forms.", "total_charge": 0, "method": {"search": "A learned potential (OrbMol-v2), with a correction for the solvent that we fitted to DFT, searched at random for the complexes, intermediates and saddles, with protons passing directly or by way of the other molecules. It kept only paths on which the named etchant breaks the named bond, though a water may bind the centre too, and which leave the cluster's other bonds whole. So an attack by another of the molecules, on another bond or on a capping group may be faster. Most of that search ran on a quicker network that we taught to copy the potential, which then refined the lowest. All structures are closed shells, so no path by way of radicals, or of the solid's own electrons and holes, was searched.", "structures_and_vibrations": "B3LYP-D4 in PySCF, in a C-PCM continuum of water with SMD's radii (but at least 2 Å for metals), then converged the lowest candidates, followed each saddle downhill to both its ends by relaxations in short steps, and gave the vibrations, by differences of its forces. Its basis is def2-SVP on H to F, and def2-TZVP on heavier atoms without the main groups' f functions, with diffuse functions on N, chalcogens and halogens. Every structure, vibration and energy here is from DFT or beyond. ", "energies": "Final energies are single points by PySCF, in the def2-TZVPD basis with density fitting, in SMD's continuum of water at 25 °C, with SMD18's radii for Br and I and at least 2 Å for each metal. Elements past Kr have def2's scalar-relativistic core potentials, and there is no other relativity, no spin–orbit coupling and no counterpoise correction. The second continuum is C-PCM, with 1.2 times the van der Waals radii (1.32 Å for H, and at least 2.4 Å for metals) and no surface tensions. The values in a vacuum are on the same structures. There most ions with two or more negative charges don't bind their last electrons, which only the basis holds in. CCSD(T) is a composite estimate of its basis limit in a vacuum, with ωB97M-V's solvation energy added: Hartree–Fock in quadruple zeta, MP2's correlation extrapolated from triple and quadruple zeta (both by PySCF), and Psi4's DLPNO-CCSD(T) less its local MP2 in triple zeta, with its normal cut-offs, but for a tight one on pairs and looser ones on triples. The bases are jun-cc-pV(n+d)Z for H, B to F and Al to Cl, cc-pwCVnZ for the d block, and aug-cc-pwCVnZ less its highest diffuse shell for the heavier p block, with core potentials from Cu on. The d block's outer cores and the heavier p block's d shells are correlated, and other cores are frozen. On 14 small reactions of ours, the local approximation was 0.014 eV (0.6% of their mean size) from canonical CCSD(T) on average, and at most 0.04 eV (3%), and bound every complex a little too weakly.", "charges_and_bond_orders": "Charges, Wiberg's bond orders (both in intrinsic atomic orbitals) and frontier levels are ωB97M-V's in SMD. Atoms are numbered by their lines in that point's own structure, and angles are in degrees.", "free_energies": "A free energy adds to each method's energy the zero-point and thermal terms of a rigid rotor and harmonic oscillator, with Grimme's free-rotor entropy for soft modes, at 1 mol/L. Each state is the lowest arrangement that was found for it, with no symmetry number or entropy of conformers, so values are for one bond. Changes of conformer and of hydrogen bonds, the moves of protons away from an intermediate's centre or within the reactants' and products' complexes, and a metal's uptake of water are all taken to be fast.", "barriers_and_rates": "The barrier is the largest rise in free energy along the path, from the separate reactants, their complex, or any intermediate that is reached before that rise's top. B3LYP-D4, with estimated thermal terms, judges which minima off the path are so reached. But where such a minimum seemed deep enough to raise the barrier, and its way in lay within about 30 kJ/mol of that top, ωB97M-V at 25 °C settles it for all methods. Every method's barrier is along the path that is lowest by ωB97M-V, which needn't be its own lowest. Rates are Eyring's, with no tunnelling or recrossing. The continuum is that of pure water at 25 °C at every temperature, which is a rough stand-in for a hot or concentrated bath, and its own entropy is counted in the energy. Bringing molecules together costs a gas's entropy here, so a barrier from the separate reactants probably grows too fast with temperature, by roughly 15 kJ/mol in 100 K, and these rates give no reliable activation energy."}, "known_errors": "These calculations missed their check against measurements, in every method. On 31 measured rates of molecules in water, ωB97M-V's barriers are 13 kJ/mol (17%) off on average, which is over a hundredfold in rate. It orders 49 of 53 clearly different pairs of molecules' rates rightly, but its differences are about as far off as the measured ones are large. Against 19 etch rates of Si, Ge and their compounds, each taken as one site's barrier, it's 27 kJ/mol (30%) off, and orders only 16 of 21 clear pairs rightly, so it doesn't predict selectivities. Its 22 activation energies are 30 kJ/mol (51%) too low on average. No molecule tested an oxidation, fluoride's attack on Si, or any bond of Si or Ge but Si–O, and nothing tested HfO₂, ZrO₂, a low-k film or any III–V compound but AlN. For Si–O bonds, ωB97M-V's barriers are 13 kJ/mol (19%) too high on average for four methylsiloxanes with H₃O⁺ and OH⁻, but 30 (30%) too low against six etch rates of silica. In our own tests, three new searches in place of the one, with an earlier and less thorough way of following them up, moved 102 barriers by 4 kJ/mol (6%) on average, 13 of them by over 10, and by at most 26. Converging and vibrating the structures again in a triple-zeta basis on every atom moved 21 smaller cases' barriers by 1.2 kJ/mol (1.4%) on average, and by at most 4. The forces leave out the grid's response. Adding it, on a finer grid, moved 34 structures' free energies by 0.3 kJ/mol on average (0.4% of a typical barrier), and by at most 3.", "separate_reactants": {"about": "The zero of every level is the cluster alone at 1 mol/L, and the etchant together with its waters at 1 mol/L, each in the continuum. The etchant's waters are arranged as in a further search, for forms with fewer hydrogen bonds, whose softer vibrations lower the free energy. ", "cluster": {"centre": "Si2", "centre's_charge": 2.03, "centre's_neighbours": [{"atoms": "Si2–O5", "group": "O(Si), which leaves", "length_ang": 1.601, "bond_order": 0.75, "charge": -1.02, "hydrogen_bonds_accepted": 0}, {"atoms": "Si2–O1", "group": "OH", "length_ang": 1.622, "bond_order": 0.77, "charge": -0.91, "hydrogen_bonds_accepted": 0, "angle_from_the_leaving_atom": 113}, {"atoms": "Si2–O3", "group": "OH", "length_ang": 1.62, "bond_order": 0.77, "charge": -0.91, "hydrogen_bonds_accepted": 0, "angle_from_the_leaving_atom": 109}, {"atoms": "Si2–F4", "group": "F", "length_ang": 1.611, "bond_order": 0.62, "charge": -0.59, "hydrogen_bonds_accepted": 0, "angle_from_the_leaving_atom": 107}], "highest_filled_eV": -11.373, "lowest_empty_eV": 0.613, "imaginary_modes_counted_as_real_per_cm": ["38i"]}, "etchant_with_its_waters": {"molecules": "H₃PO₄ + 2 H₂O", "highest_filled_eV": -11.094}}, "mechanism": "associative: the centre takes a new group, and the bond breaks afterwards", "lowest_path_found": [{"point": "the reactants' complex", "molecules": "Si₂H₅O₃F + H₃PO₄ + 2 H₂O", "free_energy_at_25_C_kJ_per_mol": {"ωB97M-V": 16.5, "PBE0-D3(BJ)": 8.9, "r²SCAN-D4": 8.3, "LC-ωPBE-D3(BJ)": 15.2, "ωB97M-V in C-PCM": 16.6}, "energy_without_thermal_terms_by_ωB97M-V_kJ_per_mol": -56.5, "centre": "Si2", "centre's_charge": 2.0, "centre's_neighbours": [{"atoms": "Si2–O5", "group": "O(Si), which leaves", "length_ang": 1.61, "bond_order": 0.74, "charge": -1.02, "hydrogen_bonds_accepted": 0}, {"atoms": "Si2–O1", "group": "OH", "length_ang": 1.629, "bond_order": 0.75, "charge": -0.9, "hydrogen_bonds_accepted": 1, "angle_from_the_leaving_atom": 110}, {"atoms": "Si2–O3", "group": "OH", "length_ang": 1.615, "bond_order": 0.8, "charge": -0.94, "hydrogen_bonds_accepted": 0, "angle_from_the_leaving_atom": 114}, {"atoms": "Si2–F4", "group": "F", "length_ang": 1.605, "bond_order": 0.63, "charge": -0.58, "hydrogen_bonds_accepted": 0, "angle_from_the_leaving_atom": 108}]}, {"point": "saddle 1", "what": "Between the two ends of its descents, Si2–O11 forms.", "unstable_mode_per_cm": "148i", "that_mode_mostly_changes": ["Si2–O11"], "free_energy_at_25_C_kJ_per_mol": {"ωB97M-V": 35.5, "PBE0-D3(BJ)": 35.5, "r²SCAN-D4": 32.7, "LC-ωPBE-D3(BJ)": 38.3, "ωB97M-V in C-PCM": 32.3}, "energy_without_thermal_terms_by_ωB97M-V_kJ_per_mol": -39.0, "centre": "Si2", "centre's_charge": 1.98, "centre's_neighbours": [{"atoms": "Si2–O5", "group": "O(Si), which leaves", "length_ang": 1.616, "bond_order": 0.74, "charge": -1.01, "hydrogen_bonds_accepted": 0}, {"atoms": "Si2–O1", "group": "OH", "length_ang": 1.647, "bond_order": 0.72, "charge": -0.87, "hydrogen_bonds_accepted": 1, "angle_from_the_leaving_atom": 118}, {"atoms": "Si2–O3", "group": "OH", "length_ang": 1.65, "bond_order": 0.71, "charge": -0.87, "hydrogen_bonds_accepted": 1, "angle_from_the_leaving_atom": 117}, {"atoms": "Si2–F4", "group": "F", "length_ang": 1.641, "bond_order": 0.58, "charge": -0.61, "hydrogen_bonds_accepted": 0, "angle_from_the_leaving_atom": 100}, {"atoms": "Si2–O11", "group": "O(P)", "length_ang": 2.337, "bond_order": 0.19, "charge": -1.01, "hydrogen_bonds_accepted": 0, "angle_from_the_leaving_atom": 81}]}, {"point": "intermediate 1", "what": "an adduct", "molecules": "Si₂H₈PO₇F + 2 H₂O", "free_energy_at_25_C_kJ_per_mol": {"ωB97M-V": 22.7, "PBE0-D3(BJ)": 18.4, "r²SCAN-D4": 15.6, "LC-ωPBE-D3(BJ)": 20.1, "ωB97M-V in C-PCM": 19.0}, "energy_without_thermal_terms_by_ωB97M-V_kJ_per_mol": -52.3, "centre": "Si2", "centre's_charge": 1.93, "centre's_neighbours": [{"atoms": "Si2–O5", "group": "O(Si), which leaves", "length_ang": 1.647, "bond_order": 0.69, "charge": -1.02, "hydrogen_bonds_accepted": 0}, {"atoms": "Si2–O1", "group": "OH", "length_ang": 1.674, "bond_order": 0.69, "charge": -0.87, "hydrogen_bonds_accepted": 1, "angle_from_the_leaving_atom": 119}, {"atoms": "Si2–O3", "group": "OH", "length_ang": 1.68, "bond_order": 0.67, "charge": -0.87, "hydrogen_bonds_accepted": 1, "angle_from_the_leaving_atom": 120}, {"atoms": "Si2–F4", "group": "F", "length_ang": 1.696, "bond_order": 0.52, "charge": -0.64, "hydrogen_bonds_accepted": 0, "angle_from_the_leaving_atom": 93}, {"atoms": "Si2–O11", "group": "O(P)", "length_ang": 1.864, "bond_order": 0.42, "charge": -0.97, "hydrogen_bonds_accepted": 0, "angle_from_the_leaving_atom": 89}]}, {"point": "saddle 2", "what": "Between the two ends of its descents, H15 moves from O12 to O5.", "unstable_mode_per_cm": "552i", "that_mode_mostly_changes": ["O5–H15", "O12–H15"], "free_energy_at_25_C_kJ_per_mol": {"ωB97M-V": 59.8, "PBE0-D3(BJ)": 53.6, "r²SCAN-D4": 47.6, "LC-ωPBE-D3(BJ)": 55.7, "ωB97M-V in C-PCM": 59.6}, "energy_without_thermal_terms_by_ωB97M-V_kJ_per_mol": -17.0, "centre": "Si2", "centre's_charge": 1.93, "centre's_neighbours": [{"atoms": "Si2–O5", "group": "O(Si), which leaves", "length_ang": 1.838, "bond_order": 0.45, "charge": -0.92, "hydrogen_bonds_accepted": 1}, {"atoms": "Si2–O1", "group": "OH", "length_ang": 1.656, "bond_order": 0.73, "charge": -0.89, "hydrogen_bonds_accepted": 0, "angle_from_the_leaving_atom": 86}, {"atoms": "Si2–O3", "group": "OH", "length_ang": 1.671, "bond_order": 0.7, "charge": -0.88, "hydrogen_bonds_accepted": 1, "angle_from_the_leaving_atom": 90}, {"atoms": "Si2–F4", "group": "F", "length_ang": 1.687, "bond_order": 0.52, "charge": -0.64, "hydrogen_bonds_accepted": 0, "angle_from_the_leaving_atom": 179}, {"atoms": "Si2–O11", "group": "O(P)", "length_ang": 1.697, "bond_order": 0.59, "charge": -0.97, "hydrogen_bonds_accepted": 0, "angle_from_the_leaving_atom": 89}], "other_changing_bonds": [{"atoms": "O5–H15", "length_ang": 1.215, "bond_order": 0.41}, {"atoms": "O12–H15", "length_ang": 1.202, "bond_order": 0.42}]}, {"point": "intermediate 2", "what": "an adduct", "molecules": "Si₂H₈PO₇F + 2 H₂O", "free_energy_at_25_C_kJ_per_mol": {"ωB97M-V": 58.0, "PBE0-D3(BJ)": 55.3, "r²SCAN-D4": 51.4, "LC-ωPBE-D3(BJ)": 56.4, "ωB97M-V in C-PCM": 55.9}, "energy_without_thermal_terms_by_ωB97M-V_kJ_per_mol": -22.2, "centre": "Si2", "centre's_charge": 1.94, "centre's_neighbours": [{"atoms": "Si2–O5", "group": "OH(Si), which leaves", "length_ang": 1.907, "bond_order": 0.38, "charge": -0.86, "hydrogen_bonds_accepted": 0}, {"atoms": "Si2–O1", "group": "OH", "length_ang": 1.649, "bond_order": 0.74, "charge": -0.89, "hydrogen_bonds_accepted": 0, "angle_from_the_leaving_atom": 84}, {"atoms": "Si2–O3", "group": "OH", "length_ang": 1.662, "bond_order": 0.71, "charge": -0.88, "hydrogen_bonds_accepted": 1, "angle_from_the_leaving_atom": 89}, {"atoms": "Si2–F4", "group": "F", "length_ang": 1.672, "bond_order": 0.54, "charge": -0.63, "hydrogen_bonds_accepted": 0, "angle_from_the_leaving_atom": 179}, {"atoms": "Si2–O11", "group": "O(P)", "length_ang": 1.682, "bond_order": 0.61, "charge": -0.97, "hydrogen_bonds_accepted": 0, "angle_from_the_leaving_atom": 87}]}, {"point": "saddle 3", "what": "Between the two ends of its descents, Si2–O5 breaks.", "unstable_mode_per_cm": "72i", "that_mode_mostly_changes": ["Si2–O5"], "free_energy_at_25_C_kJ_per_mol": {"ωB97M-V": 55.6, "PBE0-D3(BJ)": 53.0, "r²SCAN-D4": 50.7, "LC-ωPBE-D3(BJ)": 54.5, "ωB97M-V in C-PCM": 54.6}, "energy_without_thermal_terms_by_ωB97M-V_kJ_per_mol": -19.5, "note": "By ωB97M-V, with the thermal terms, it lies under a neighbouring minimum, and so is no barrier from that side.", "centre": "Si2", "centre's_charge": 1.96, "centre's_neighbours": [{"atoms": "Si2–O5", "group": "OH(Si), which leaves", "length_ang": 2.15, "bond_order": 0.26, "charge": -0.86, "hydrogen_bonds_accepted": 0}, {"atoms": "Si2–O1", "group": "OH", "length_ang": 1.634, "bond_order": 0.78, "charge": -0.9, "hydrogen_bonds_accepted": 0, "angle_from_the_leaving_atom": 84}, {"atoms": "Si2–O3", "group": "OH", "length_ang": 1.653, "bond_order": 0.71, "charge": -0.88, "hydrogen_bonds_accepted": 1, "angle_from_the_leaving_atom": 81}, {"atoms": "Si2–F4", "group": "F", "length_ang": 1.644, "bond_order": 0.57, "charge": -0.62, "hydrogen_bonds_accepted": 0, "angle_from_the_leaving_atom": 178}, {"atoms": "Si2–O11", "group": "O(P)", "length_ang": 1.657, "bond_order": 0.65, "charge": -0.97, "hydrogen_bonds_accepted": 0, "angle_from_the_leaving_atom": 86}]}, {"point": "the products' complex", "molecules": "SiH₄PO₆F + SiH₄O + 2 H₂O", "free_energy_at_25_C_kJ_per_mol": {"ωB97M-V": 34.7, "PBE0-D3(BJ)": 26.9, "r²SCAN-D4": 28.2, "LC-ωPBE-D3(BJ)": 33.7, "ωB97M-V in C-PCM": 39.1}, "energy_without_thermal_terms_by_ωB97M-V_kJ_per_mol": -39.5, "centre": "Si2", "centre's_charge": 2.02, "centre's_neighbours": [{"atoms": "Si2–O5", "group": "OH(Si), which leaves", "length_ang": 3.918, "bond_order": 0, "charge": -0.88, "hydrogen_bonds_accepted": 1}, {"atoms": "Si2–O1", "group": "OH", "length_ang": 1.603, "bond_order": 0.82, "charge": -0.92, "hydrogen_bonds_accepted": 0}, {"atoms": "Si2–O3", "group": "OH", "length_ang": 1.616, "bond_order": 0.79, "charge": -0.9, "hydrogen_bonds_accepted": 0}, {"atoms": "Si2–F4", "group": "F", "length_ang": 1.601, "bond_order": 0.63, "charge": -0.58, "hydrogen_bonds_accepted": 0}, {"atoms": "Si2–O7", "group": "O(P)", "length_ang": 1.638, "bond_order": 0.67, "charge": -0.98, "hydrogen_bonds_accepted": 0}]}], "barrier": {"at_25_C_kJ_per_mol": {"ωB97M-V": 59.8, "PBE0-D3(BJ)": 55.3, "r²SCAN-D4": 51.4, "LC-ωPBE-D3(BJ)": 56.4, "ωB97M-V in C-PCM": 59.6}, "range_over_the_methods_kJ_per_mol": 8.4, "that_range_as_percent_of_ωB97M-V's_barrier": 14, "by_ωB97M-V_it_runs": "from the separate reactants to saddle 2", "its_parts_by_ωB97M-V_kJ_per_mol": {"energy_in_a_vacuum": -53.1, "the_continuum": 36.1, "zero_point_energy": 10.0, "thermal_enthalpy": -9.0, "minus_T_times_entropy": 75.9}, "the_same_rise_by_the_structures'_B3LYP-D4_kJ_per_mol": 55.2}, "rates": [{"celsius": 25, "barrier_by_ωB97M-V_kJ_per_mol": 59.8, "log10_of_the_rate_per_second_with_1_mol_per_L_of_etchant": {"ωB97M-V": 2.3, "PBE0-D3(BJ)": 3.1, "r²SCAN-D4": 3.8, "LC-ωPBE-D3(BJ)": 2.9, "ωB97M-V in C-PCM": 2.3}, "log10_of_the_dilute_rate_constant_from_the_separate_reactants_by_ωB97M-V_L_per_mol_s": 2.3}, {"celsius": 80, "barrier_by_ωB97M-V_kJ_per_mol": 73.0, "log10_of_the_rate_per_second_with_1_mol_per_L_of_etchant": {"ωB97M-V": 2.1, "PBE0-D3(BJ)": 2.9, "r²SCAN-D4": 3.5, "LC-ωPBE-D3(BJ)": 2.7, "ωB97M-V in C-PCM": 2.1}}, {"celsius": 160, "barrier_by_ωB97M-V_kJ_per_mol": 92.0, "log10_of_the_rate_per_second_with_1_mol_per_L_of_etchant": {"ωB97M-V": 1.9, "PBE0-D3(BJ)": 2.6, "r²SCAN-D4": 3.2, "LC-ωPBE-D3(BJ)": 2.3, "ωB97M-V in C-PCM": 1.9}}], "net_reaction": {"about": "That bond's reaction with the neutral reagent, between separate molecules in the continuum with no explicit water, each at 1 mol/L but for water, which is pure. Against eight measured equilibria, ωB97M-V's net reactions are 28 kJ/mol (109%) too favourable for the four in which HF replaces a borate's OH, and 6 (47%) off on average for the rest.", "smiles": "O=P(O)(O)O + O[Si](O)(F)O[SiH3] >> O=P(O)(O)O[Si](O)(O)F + O[SiH3]", "free_energy_at_25_C_kJ_per_mol": {"ωB97M-V": 17.0, "PBE0-D3(BJ)": 16.9, "r²SCAN-D4": 16.9, "LC-ωPBE-D3(BJ)": 16.7, "CCSD(T)": 17.7, "ωB97M-V in C-PCM": 18.8}, "energy_without_thermal_terms_by_ωB97M-V_kJ_per_mol": 13.4}, "other_saddles_or_held_points": {"about": "These are the structures' own B3LYP-D4 energies, with no thermal terms, above the reactants' complex. None is on the paths above.", "list": [{"between": ["the products' complex", "intermediate 1"], "is_a_saddle": true, "energy_kJ_per_mol": 67.2, "changing_bonds_ang": ["Si–O 1.95", "O–H 1.15", "O–H 1.26"]}]}, "starts_in_the_search": 10573, "series": ["Si–OSiH₃, with OH or F on the centre, in which what changes is the number of F groups on the centre", "Si(OH)₂F–OSiH₃ with each etchant"], "structures_ang": {"the separate cluster": ["O -0.941 -0.602 2.108", "Si -0.196 0.343 1.020", "O 1.367 0.497 1.417", "F -0.907 1.789 1.046", "O -0.298 -0.211 -0.478", "Si 0.208 -0.415 -2.037", "H -1.900 -0.738 2.070", "H 1.624 0.772 2.311", "H -0.472 0.583 -2.893", "H -0.159 -1.785 -2.459", "H 1.676 -0.231 -2.105"], "the reactants' complex": ["O -1.386 -0.225 -1.534", "Si -2.187 0.231 -0.191", "O -2.167 -0.900 0.963", "F -3.734 0.374 -0.596", "O -1.660 1.672 0.296", "Si -0.939 2.663 1.402", "O 1.654 0.462 0.580", "P 1.557 -1.037 1.039", "O 2.775 -1.228 2.029", "O 0.308 -1.374 1.767", "O 1.852 -1.936 -0.203", "O 0.959 1.049 -1.892", "O -0.153 -2.691 -1.577", "H -0.565 0.281 -1.771", "H -1.263 -1.144 1.308", "H -0.519 1.879 2.585", "H -1.922 3.695 1.805", "H 0.230 3.308 0.766", "H 1.425 0.675 -0.376", "H 3.645 -0.948 1.694", "H -0.684 -3.356 -1.111", "H 1.538 0.694 -2.586", "H 0.915 2.007 -2.050", "H -0.713 -1.880 -1.607", "H 1.033 -2.269 -0.741"], "saddle 1": ["O -2.056 1.668 -0.333", "Si -1.642 0.785 0.995", "O -0.256 1.214 1.782", "F -2.743 1.372 2.061", "O -2.043 -0.779 1.011", "Si -1.572 -2.265 0.456", "O 2.231 -0.955 -1.265", "P 1.380 0.242 -0.748", "O 1.654 1.331 -1.833", "O 2.045 0.687 0.616", "O -0.077 -0.021 -0.541", "O 2.720 -2.918 0.330", "O -0.317 2.956 -2.034", "H -2.824 2.249 -0.209", "H -0.365 1.710 2.610", "H -2.510 -3.232 1.076", "H -1.690 -2.361 -1.015", "H -0.198 -2.589 0.898", "H 2.408 -1.716 -0.609", "H 0.887 2.006 -1.952", "H 1.322 0.962 1.248", "H 1.931 -3.124 0.858", "H 3.404 -2.691 0.981", "H -0.704 2.959 -2.924", "H -0.985 2.510 -1.459"], "intermediate 1": ["O -1.924 1.691 -0.313", "Si -1.335 0.677 0.881", "O 0.009 1.113 1.790", "F -2.396 1.312 2.041", "O -1.960 -0.841 1.023", "Si -1.667 -2.333 0.389", "O 1.988 -1.104 -1.240", "P 1.296 0.220 -0.850", "O 1.393 1.077 -2.131", "O 2.100 0.882 0.323", "O -0.141 0.033 -0.396", "O 2.622 -2.753 0.593", "O -0.488 2.728 -2.346", "H -2.649 2.262 -0.014", "H -0.175 1.585 2.616", "H -2.672 -3.247 0.981", "H -1.817 -2.340 -1.085", "H -0.313 -2.813 0.752", "H 2.236 -1.756 -0.478", "H 0.647 1.806 -2.246", "H 1.462 1.092 1.079", "H 1.834 -2.976 1.116", "H 3.246 -2.365 1.229", "H -0.222 3.631 -2.109", "H -1.073 2.417 -1.605"], "saddle 2": ["O -2.250 1.273 -0.914", "Si -0.678 0.816 -0.661", "O 0.554 1.770 -0.059", "F -0.215 1.220 -2.232", "O -1.200 0.386 1.048", "Si -2.680 0.687 1.780", "O 0.389 -3.054 -1.809", "P 0.932 -1.784 -1.046", "O 1.986 -1.158 -2.011", "O 1.473 -2.211 0.275", "O -0.272 -0.814 -0.904", "O 0.367 -0.985 2.274", "O 2.955 1.081 -1.224", "H -2.445 1.632 -1.792", "H -0.411 -0.284 1.684", "H -3.765 -0.092 1.149", "H -2.501 0.232 3.179", "H -2.988 2.133 1.767", "H 0.020 -2.895 -2.696", "H 2.431 -0.281 -1.703", "H 1.024 -0.426 2.722", "H 0.596 1.841 0.906", "H 0.861 -1.513 1.564", "H 3.643 0.970 -0.549", "H 2.175 1.457 -0.747"], "intermediate 2": ["O -2.231 1.277 -0.892", "Si -0.654 0.830 -0.705", "O 0.563 1.783 -0.093", "F -0.216 1.210 -2.273", "O -1.196 0.421 1.077", "Si -2.725 0.639 1.775", "O 0.324 -3.023 -1.855", "P 0.912 -1.795 -1.055", "O 1.961 -1.157 -2.020", "O 1.455 -2.269 0.243", "O -0.274 -0.799 -0.879", "O 0.476 -0.935 2.354", "O 3.002 1.035 -1.184", "H -2.475 1.623 -1.763", "H -0.492 -0.129 1.638", "H -3.733 -0.193 1.089", "H -2.549 0.176 3.169", "H -3.084 2.070 1.753", "H -0.075 -2.816 -2.719", "H 2.436 -0.306 -1.689", "H 1.173 -0.377 2.734", "H 0.598 1.880 0.870", "H 0.917 -1.474 1.642", "H 3.662 0.892 -0.487", "H 2.224 1.437 -0.730"], "saddle 3": ["O 0.403 1.724 -2.074", "Si -0.681 1.104 -1.020", "O -1.880 0.052 -1.456", "F -1.596 2.467 -0.929", "O 0.490 -0.690 -1.198", "Si 0.179 -2.000 -2.208", "O -0.973 -0.507 2.418", "P 0.269 0.168 1.761", "O 1.307 -0.771 1.240", "O 0.754 1.136 2.875", "O -0.272 1.067 0.585", "O 2.897 2.473 2.411", "O -2.514 -1.677 0.718", "H 1.141 1.148 -2.321", "H 2.799 3.000 1.601", "H -0.915 -2.836 -1.669", "H 1.425 -2.795 -2.285", "H -0.173 -1.441 -3.528", "H -1.583 -1.018 1.769", "H 0.973 -0.861 -0.327", "H 1.618 1.649 2.680", "H -2.728 0.465 -1.686", "H 3.660 1.897 2.241", "H -2.228 -2.582 0.517", "H -2.374 -1.174 -0.115"], "the products' complex": ["O 0.334 1.995 -0.235", "Si -1.113 1.925 0.451", "O -1.051 2.201 2.042", "F -2.082 3.068 -0.112", "O 1.079 -1.275 1.003", "Si 2.333 -0.302 1.506", "O -1.876 0.527 0.067", "P -2.360 -0.892 0.579", "O -1.402 -1.269 1.763", "O -2.080 -1.843 -0.635", "O -3.774 -0.918 0.988", "O 0.813 0.810 -2.584", "O 0.373 -1.653 -1.533", "H 0.516 1.576 -1.119", "H -0.375 1.779 2.594", "H 3.002 0.305 0.333", "H 3.304 -1.118 2.273", "H 1.774 0.745 2.393", "H 0.216 1.097 -3.294", "H -0.414 -1.296 1.536", "H -1.149 -1.799 -1.030", "H 0.734 -2.373 -2.073", "H 1.710 0.970 -2.922", "H 0.942 -1.450 0.031", "H 0.544 -0.809 -2.022"]}, "run_times": ["search by a learned potential (OrbMol-v2) plus a model of solvation (25 atoms): 799 s on 32 vCPUs (Intel Xeon).", "convergence of saddles, with the descents to their ends, by B3LYP-D4 in C-PCM water, in PySCF, 4 runs (25 atoms): 614 to 735 s each on 8 vCPUs (AMD EPYC).", "relaxation of the lowest candidates by B3LYP-D4 in C-PCM water, in PySCF, 4 runs (25 atoms): 405 to 509 s each on 8 vCPUs (AMD EPYC, Intel Xeon).", "vibrations by B3LYP-D4 in C-PCM water, in PySCF, 9 runs (13 to 25 atoms): 88 to 1,254 s each on 16 vCPUs (AMD EPYC, Intel Xeon).", "def2-TZVPD single points in PySCF, in four functionals in SMD water, and in ωB97M-V also in C-PCM and a vacuum, 8 runs (25 atoms): 478 to 917 s each on 8 vCPUs (AMD EPYC, Intel Xeon).", "search by a learned potential (OrbMol-v2) plus a model of solvation, 3 runs (11 to 14 atoms): 97 to 445 s each on 16 vCPUs (AMD EPYC, Intel Xeon).", "relaxation of the lowest candidates by B3LYP-D4 in C-PCM water, in PySCF, 5 runs (6 to 14 atoms): 17 to 359 s each on 4 vCPUs (AMD EPYC).", "vibrations by B3LYP-D4 in C-PCM water, in PySCF, 3 runs (6 to 11 atoms): 21 to 245 s each on 4 vCPUs (AMD EPYC).", "search by a learned potential (OrbMol-v2) plus a model of solvation, 2 runs (6 to 8 atoms): 18 to 161 s each on 4 vCPUs (AMD EPYC).", "def2-TZVPD single points in PySCF, in four functionals in SMD water, and in ωB97M-V also in C-PCM and a vacuum, 5 runs (6 to 14 atoms): 39 to 300 s each on 4 vCPUs (AMD EPYC, Intel Xeon)."]}